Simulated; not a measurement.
{"formula": "HgCdTe2", "space_group": "Pbcn", "property": "electronic permittivity and Born charges", "method": {"name": "HSE06 perturbation theory, with the ions held, on the structure from r²SCAN+rVV10", "program": "dft", "known_error": "In our tests of HSE06 on 19 crystals without moments, the electronic permittivity was typically 2% from the measured one, and at worst 35% too low."}, "notes": ["The structure's stability wasn't tested in HSE06.", "The values leave out spin–orbit coupling.", "The remaining notes are on the crystal's structure and ground state.", "Without spin–orbit coupling, a narrow gap in r²SCAN+rVV10 of a compound of Sb, Te, Hg or Tl can be too wide as well as too narrow.", "With spin–orbit coupling a gap in r²SCAN+rVV10 is usually too narrow, so it needn't be nearer the real one than the gap without."], "caution": "Some of these results are doubtful; see the notes after them.", "structure": {"cell": {"a": 6.35, "b": 12.985, "c": 6.426}, "sites": [["Hg", "4c", 0, 0.0954, 0.25], ["Cd", "4c", 0, 0.7462, 0.25], ["Te", "8d", 0.2117, 0.3828, 0.0476]], "relaxed_in": "r²SCAN+rVV10", "starting_structure": "a calculated one from the Alexandria database"}, "values": {"electronic_permittivity": null, "refractive_index": null, "principal_refractive_indices": null, "birefringence": null, "reflectance_below_the_gap": null, "electronic_polarisability_Å3_per_formula_unit": null, "electronic_permittivity_tensor": null, "born_charges_e": null}, "ground_state": {"method": "r²SCAN+rVV10", "program": "dft", "energy_above_hull_meV_per_atom": 29, "magnetic_order": "none"}, "notes_on_the_results": {"notes": ["Those differ slightly, which adds to the error of any difference between the runs, and can by itself fail a check.", "The numbers that follow are only as calculated, and are too unsure to count as results. The response to a field didn't converge with the k-points of our usual mesh, and no finer one was run.", "Electronic permittivity ε∞, with the ions held: 8.22 along a, 6.93 along b and 8.47 along c, with a mean of 7.87. Well below the gap and above the vibrations, the mean gives a refractive index of 2.806, and the birefringence is 0.278. Light that passes straight through the layers has indices of 2.867 and 2.910, which differ by 0.043.", "Born charges in e, as means over directions: Hg +1.71 (principal values +1.09, +1.60 and +2.43), Cd +2.15 (principal values +1.99, +2.11 and +2.37), Te −1.93 (principal values −2.50, −1.94 and −1.35).", "Where the gap without exact exchange is narrow or closed, as it is here, HSE06's electronic permittivity can be far off.", "The remaining notes are on the crystal's structure and ground state.", "The crystal's relaxation began in space group P2_1/c with 16 atoms in the primitive cell, and ended within 0.03 Å of the higher symmetry of space group Pbcn.", "Another structure of this formula, one from the Materials Project in space group R3m, lies 25 meV per atom below the crystal.", "The ground state's band edges weren't searched for again with spin–orbit coupling, so its gap with that may be too wide."]}, "run_times": {"this_property": ["HSE06 single point (16 atoms, 18 k-points): 66 s on 16 vCPUs (Intel Xeon).", "HSE06 DFPT permittivity and Born charges with their ground state (16 atoms, 18 k-points): 43 min on 32 vCPUs (Intel Xeon).", "r²SCAN DFPT permittivity and Born charges with their ground state (16 atoms, 18 k-points): 2.0 min on 16 vCPUs (AMD EPYC).", "r²SCAN DFPT permittivity and Born charges with their ground state (16 atoms, 48 k-points, 196-point k-mesh for the density and further k-points of its own for the field's response): 6.0 min on 16 vCPUs (AMD EPYC).", "Together these used 25 vCPU-hours."]}}